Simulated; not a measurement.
{"formula": "Sr4PdPt", "space_group": "P4/mmm", "property": "electric field gradients and quadrupole couplings", "method": {"name": "r²SCAN", "program": "our DFT code", "known_error": "These runs use's own PAW data, which differ from the ground state's."}, "notes": ["The gradients are for atoms at rest. Vzz is the tensor's principal value of largest size. A coupling is the size of eQVzz/h, for the isotope's tabulated quadrupole moment Q (Stone, IAEA, INDC(NDS)-0833, 2021).", "Spin–orbit coupling is left out, which can move the gradients at and beside Pt. In our tests it moved some heavy elements' by next to nothing, and Bi's in Bi₂Se₃ by over half.", "We haven't compared a gradient at Pt with measurement, so the known error doesn't cover it."], "caution": "Some of these results are doubtful; see the notes after them.", "values": {"sites": {"Sr": {"Vzz_1e21_V_per_m2": 0.44, "asymmetry": 0.87, "isotope": "87Sr", "quadrupole_coupling_size_MHz": 3.23, "highest_NQR_line_MHz": 0.504}, "Pd": {"Vzz_1e21_V_per_m2": 0.32, "asymmetry": 0.0, "isotope": "105Pd", "quadrupole_coupling_size_MHz": 5.17, "highest_NQR_line_MHz": 1.55}, "Pt": {"Vzz_1e21_V_per_m2": -0.63, "asymmetry": 0.0, "Vzz_axis": "along c"}}}, "structure": {"cell": {"a": 5.231, "c": 7.405}, "sites": [["Sr", "4i", 0, 0.5, 0.2531], ["Pd", "1a", 0, 0, 0], ["Pt", "1d", 0.5, 0.5, 0.5]], "relaxed_in": "r²SCAN", "starting_structure": "a calculated one from the Alexandria database"}, "ground_state": {"method": "r²SCAN", "program": "our DFT code", "energy_above_hull_meV_per_atom": 28, "magnetic_order": "none"}, "notes_on_the_results": {"notes": ["At Pt, a coarser mesh of k-points changes the gradient by 5%.", "By Löwdin's projections in our DFT code, Pt's d orbitals hold 9.22 electrons, and dxy + dx²−y² − (dxz + dyz)/2 − dz² is 0.00, with z along the axis of Vzz. These counts move charge from anions to cations, so they compare only between sites with like neighbours, and to about 0.03 electron. A positive imbalance makes Vzz more positive, but uneven p orbitals, which aren't counted, often outweigh it.", "The gradient at Pd and Pt is what is left of large parts that cancel. In our repeats of gradients over 0.3 × 10²¹ V/m² that passed our other checks, our DFT code's and VASP's sizes differed by over a quarter at 3 of 36 sites of Pd.", "At Sr and Pd, a coarser mesh of k-points may change the gradient by up to a quarter, or by 0.04 × 10²¹ V/m² where it is small.", "Where the asymmetry is near 1, Vzz's sign and axis say little.", "The remaining notes are on the crystal's structure and ground state.", "Spin–orbit coupling takes the ground state's density of states at the Fermi level from 0.15 to 0.11 per eV per atom."]}, "run_times": {"this_property": ["Our DFT code, r²SCAN single point with electric field gradients (6 atoms, 1,936 k-points): 84 s on 4 vCPUs (Intel Xeon).", "Our DFT code, r²SCAN single point with electric field gradients on a coarser k-mesh as a check (6 atoms, 864 k-points): 30 s on 4 vCPUs (Intel Xeon).", "Our DFT code, r²SCAN single point (6 atoms, 490 k-points): 14 s on 4 vCPUs (AMD EPYC).", "Together these used 8.5 vCPU-minutes."]}}